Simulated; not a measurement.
{"series": "Adatoms on one layer of pseudomorphic Ag on W(110)", "what_changes": "the adatom", "about": "These values are gathered from the members' own records, and the series may have further members that aren't given here. A pair of members is compared in the methods that have both. The methods disagree on it if two put it in opposite orders, each by more than any stated margin, and it's otherwise too close to tell if one is within that margin. Signs are counted likewise. A percentage is null where the mean size is within the margin. Agreement between methods doesn't show that they're right.", "quantities": [{"quantity": "barrier for hopping, in the easiest direction, in eV", "methods_and_checks": ["Plane-wave PAW in the DFT code. Sites and paths were searched on a learned potential that was corrected to each member's first method, and were converged in every semilocal one, while any hybrid's values are single points. A barrier for hopping is the highest saddle on the lowest route that was found from the adatom's lowest site to a copy of it, less that site's energy. On flat faces, mostly of metals, r²SCAN+rVV10's barriers have a median error of 26% against 87 measurements, which misses our mark of 20%. No strained, capped, alloyed or partly covered metal was among them."], "members": [{"member": "Cu", "note": "Its own record lists a doubt.", "r²SCAN+rVV10": 0.299, "PBEsol": 0.322, "RPBE": 0.232}, {"member": "Mo", "note": "Its own record lists a doubt.", "r²SCAN+rVV10": 0.187, "PBEsol": 0.266, "RPBE": 0.169}, {"member": "Ru", "note": "Its own record lists a doubt.", "r²SCAN+rVV10": 0.279, "PBEsol": 0.379, "RPBE": 0.231}, {"member": "Ag", "note": "Its own record lists a doubt.", "r²SCAN+rVV10": 0.235, "PBEsol": 0.25, "RPBE": 0.163}, {"member": "W", "note": "Its own record lists a doubt.", "r²SCAN+rVV10": 0.296, "PBEsol": 0.403, "RPBE": 0.257}], "agreement": {"margin": 0.02, "all methods": {"on_each_member's_sign": {"agree": 5, "disagree": 0}, "on_each_pair's_order": {"agree": 6, "disagree": 0, "too_close_to_tell": 4}}, "PBEsol against r²SCAN+rVV10": {"on_each_member's_sign": {"agree": 5, "disagree": 0}, "on_each_pair's_order": {"agree": 6, "disagree": 0, "too_close_to_tell": 4}, "mean_difference": 0.0648, "mean_absolute_difference_as_percent_of_the_mean_size": 25.0, "mean_absolute_difference_in_changes_between_members_as_percent_of_their_mean_size": 91.6}, "RPBE against r²SCAN+rVV10": {"on_each_member's_sign": {"agree": 5, "disagree": 0}, "on_each_pair's_order": {"agree": 6, "disagree": 0, "too_close_to_tell": 4}, "mean_difference": -0.0488, "mean_absolute_difference_as_percent_of_the_mean_size": 18.8, "mean_absolute_difference_in_changes_between_members_as_percent_of_their_mean_size": 47.7}}}, {"quantity": "barrier for exchange with a surface atom, in eV", "methods_and_checks": ["Plane-wave PAW in the DFT code. Sites and paths were searched on a learned potential that was corrected to each member's first method, and were converged in every semilocal one, while any hybrid's values are single points. In an exchange the adatom takes a surface atom's place, and that atom becomes the adatom. On flat faces, mostly of metals, r²SCAN+rVV10's barriers have a median error of 26% against 87 measurements, which misses our mark of 20%. No strained, capped, alloyed or partly covered metal was among them."], "members": [{"member": "Cu", "note": "Its own record lists a doubt.", "r²SCAN+rVV10": 0.828, "PBEsol": 0.925, "RPBE": 0.51}, {"member": "Ru", "note": "Its own record lists a doubt.", "r²SCAN+rVV10": 0.793, "PBEsol": 0.837, "RPBE": 0.44}, {"member": "W", "note": "Its own record lists a doubt.", "r²SCAN+rVV10": 0.701, "PBEsol": 0.728, "RPBE": 0.382}], "agreement": {"margin": 0.02, "all methods": {"on_each_member's_sign": {"agree": 3, "disagree": 0}, "on_each_pair's_order": {"agree": 3, "disagree": 0}}, "PBEsol against r²SCAN+rVV10": {"on_each_member's_sign": {"agree": 3, "disagree": 0}, "on_each_pair's_order": {"agree": 3, "disagree": 0}, "mean_difference": 0.056, "mean_absolute_difference_as_percent_of_the_mean_size": 7.2, "mean_absolute_difference_in_changes_between_members_as_percent_of_their_mean_size": 55.1}, "RPBE against r²SCAN+rVV10": {"on_each_member's_sign": {"agree": 3, "disagree": 0}, "on_each_pair's_order": {"agree": 3, "disagree": 0}, "mean_difference": -0.33, "mean_absolute_difference_as_percent_of_the_mean_size": 42.6, "mean_absolute_difference_in_changes_between_members_as_percent_of_their_mean_size": 27.6}}}, {"quantity": "adsorption energy, in eV", "methods_and_checks": ["Plane-wave PAW in the DFT code. Sites and paths were searched on a learned potential that was corrected to each member's first method, and were converged in every semilocal one, while any hybrid's values are single points. An adsorption energy is from the clean slab and the free atom, and is negative where the atom binds. Against 26 measured adsorption energies of metal atoms, nearly all on metals, r²SCAN+rVV10's median error is 26% (0.53 eV; always guessing the measured median gives 15%), and it binds too strongly in 21. That misses our mark of 10%."], "members": [{"member": "Cu", "note": "Its own record lists a doubt.", "r²SCAN+rVV10": -3.138, "PBEsol": -3.074, "RPBE": -2.233}, {"member": "Mo", "note": "Its own record lists a doubt.", "r²SCAN+rVV10": -2.304, "PBEsol": -2.632, "RPBE": -1.745}, {"member": "Ru", "note": "Its own record lists a doubt.", "r²SCAN+rVV10": -3.213, "PBEsol": -3.734, "RPBE": -2.46}, {"member": "Ag", "note": "Its own record lists a doubt.", "r²SCAN+rVV10": -2.722, "PBEsol": -2.598, "RPBE": -1.771}, {"member": "W", "note": "Its own record lists a doubt.", "r²SCAN+rVV10": -2.932, "PBEsol": -3.408, "RPBE": -2.333}], "agreement": {"margin": 0.02, "all methods": {"on_each_member's_sign": {"agree": 5, "disagree": 0}, "on_each_pair's_order": {"agree": 8, "disagree": 2}}, "PBEsol against r²SCAN+rVV10": {"on_each_member's_sign": {"agree": 5, "disagree": 0}, "on_each_pair's_order": {"agree": 8, "disagree": 2}, "mean_difference": -0.227, "mean_absolute_difference_as_percent_of_the_mean_size": 10.6, "mean_absolute_difference_in_changes_between_members_as_percent_of_their_mean_size": 81.9}, "RPBE against r²SCAN+rVV10": {"on_each_member's_sign": {"agree": 5, "disagree": 0}, "on_each_pair's_order": {"agree": 9, "disagree": 1}, "mean_difference": 0.753, "mean_absolute_difference_as_percent_of_the_mean_size": 26.3, "mean_absolute_difference_in_changes_between_members_as_percent_of_their_mean_size": 48.8}}}]}